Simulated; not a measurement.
{"series": "The residual resistivity of Al3Sc (L12) with Hf on sites of Sc", "what_changes": "their number", "about": "These values are gathered from the members' own records, and the series may have further members that aren't given here. A pair of members is compared in the methods that have both. The methods disagree on it if two put it in opposite orders, each by more than any stated margin, and it's otherwise too close to tell if one is within that margin. Signs are counted likewise. A percentage is null where the mean size is within the margin. Agreement between methods doesn't show that they're right.", "quantities": [{"quantity": "the residual resistivity, in µΩ·cm", "methods_and_checks": ["The Kubo–Greenwood formula on plane-wave DFT in VASP, with our own extrapolation from an added scattering rate η to none, in three random supercells of about 200 sites, with their atoms at rest after relaxations by a learned potential and then PBEsol. The cells' scatter leaves a value unsure by several per cent or more, in all the methods alike, so close members' order is unsure. We didn't calculate whether a crystal would hold so much disorder. We compared about 680 of our results with about 3 defects for each 100 sites, in PBEsol, with the dilute limit by another method and program, which they needn't match exactly. In hosts with ample carriers, about 530 defects with no spin gave a median of 0.99 times that limit, with four fifths between 0.78 and 1.22 times, and all between 0.3 and 2.5. Another 70 weak scatterers, whose limit is under 5 µΩ·cm, gave 0.8 to 2.3 times, and 34 that were run with spin 0.2 to 1.9. In semimetals and other hosts with few carriers, 46 gave 0.1 to 3.3 times. That leaves out the cases that we call unresolved and ten whose guests lay in another place, and no larger amount was compared. The functionals share these errors, so their spread is no bound on them. This method narrowly passed its lab check on crystals. r²SCAN (or PBEsol, for three with moments) was off by a factor of 1.32 on average, where our limit for passing is 1.35, against the measured residual resistivities of 21 crystals with 2 to 26% of vacancies or solutes. It gave 0.6 to 1.3 times the measured value, but 3.5 times for one nitride whose perfect crystal is unstable. It put in the right order all ten pairs that differ only in amount, and whose measured values differ by over 20%. None had interstitials or exchanged atoms, and none was of NiAl, TiN, Ru, Mo, Rh or Ir."], "members": [{"member": "2.9 for each 100 of all its sites, which is 12% of its Sc sites", "note": "In r²SCAN, PBEsol and LDA the cells differ so much that the value is over 15% unsure. In r²SCAN, PBEsol and LDA a higher range of η moves the value by over 20%.", "r²SCAN": 3.5, "PBEsol": 3.7, "LDA": 3.7}, {"member": "12.0 for each 100 of all its sites, which is 48% of its Sc sites", "note": "In r²SCAN, PBEsol and LDA a higher range of η moves the value by over 20%.", "r²SCAN": 8.4, "PBEsol": 8.4, "LDA": 8.3}], "agreement": {"margin": 2.0, "all methods": {"on_each_member's_sign": {"agree": 2, "disagree": 0}, "on_each_pair's_order": {"agree": 1, "disagree": 0}}, "PBEsol against r²SCAN": {"on_each_member's_sign": {"agree": 2, "disagree": 0}, "on_each_pair's_order": {"agree": 1, "disagree": 0}, "mean_difference": 0.1, "mean_absolute_difference_as_percent_of_the_mean_size": 1.7, "mean_absolute_difference_in_changes_between_members_as_percent_of_their_mean_size": 4.1}, "LDA against r²SCAN": {"on_each_member's_sign": {"agree": 2, "disagree": 0}, "on_each_pair's_order": {"agree": 1, "disagree": 0}, "mean_difference": 0.05, "mean_absolute_difference_as_percent_of_the_mean_size": 2.5, "mean_absolute_difference_in_changes_between_members_as_percent_of_their_mean_size": 6.1}}}]}